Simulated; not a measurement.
{"formula": "AgAu7", "space_group": "Fm-3m", "property": "orbital make-up of the electronic states", "method": {"name": "r²SCAN, with Löwdin's projections of the states", "program": "our DFT code", "known_error": "In our tests on 61 crystals, our DFT code and VASP agreed within 0.05 eV on a centre and 1 point on a share nine times in ten, but another choice of orbitals often changes a share by 10 to 60% of itself, and typically moves a centre by 0.1 eV, or by 0.3 for an early metal's d and 0.7 for a metal's p."}, "notes": ["Our DFT code projects the states on free atoms' orbitals, made orthogonal by Löwdin's method, and our own script averages over energy, so counts and shares are approximate.", "A shell's centre is the mean energy of the middle 80% of its filled states, over all its element's atoms, and its marks are the means around their 10% and 90% points. Its count includes its share of the bonds, so a formally empty shell has one too.", "Energies are from the Fermi level, and states are counted down to −12 eV. A shell may have gaps between its marks, so its centre is a mean and needn't be a level. Weight in a distant band can pull a mark far out, and the centre too.", "Densities of states are of both spins, and are converged to about 5%, except beside narrow peaks and in dips. Those at the Fermi level are averaged over about 0.1 eV, so beside a steep edge they take in its tail.", "These states are calculated without spin–orbit coupling, which would split Au 5d."], "caution": "Some of these results are doubtful; see the notes after them.", "values": {"filled_shells": {"Ag 4d": {"electrons_per_atom": 9.9, "centre_eV": -4.6, "lower_mark_eV": -6.3, "upper_mark_eV": -2.8}, "Au 5d": {"electrons_per_atom": 9.8, "centre_eV": -4.3, "lower_mark_eV": -6.4, "upper_mark_eV": -2.4}}, "states_at_the_fermi_level_per_eV_per_atom": 0.26, "mean_states_per_eV_per_atom_in_ranges_from_the_fermi_level": {"−1.5 to 0 eV": 0.26, "−0.3 to 0 eV": 0.27, "0 to 0.3 eV": 0.27, "0 to 1.5 eV": 0.26}, "shares_at_the_fermi_level_percent": {"Au 5d": 28, "Ag 4d": 2, "the rest": 70}, "states_at_the_fermi_level_per_eV_per_atom_of_its_element": {"Ag 4d": 0.034, "Au 5d": 0.083}}, "structure": {"cell": {"a": 8.241}, "sites": [["Ag", "4a", 0, 0, 0], ["Au", "4b", 0.5, 0.5, 0.5], ["Au", "24d", 0, 0.25, 0.25]], "relaxed_in": "r²SCAN", "starting_structure": "a calculated one from the Open Quantum Materials Database"}, "ground_state": {"method": "r²SCAN", "program": "our DFT code", "energy_above_hull_meV_per_atom": 1, "magnetic_order": "none"}, "notes_on_the_results": {"notes": ["Within 1.5 eV of the Fermi level the density of states, per eV and atom and averaged over about 0.1 eV, is highest (0.30) at +0.60 eV. Within 1.5 eV of the Fermi level it is lowest (0.22) at +1.05 eV.", "The rest of the states lies in shells that aren't named, such as most elements' outer s, or in no orbital, as between the atoms. At the Fermi level it is so large that the named shells are a poor description. Most metals' empty p shells aren't projected on, so their neighbours' counts and shares take in part of that weight."]}, "run_times": {"this_property": ["Our DFT code, r²SCAN single point with density of states (8 atoms, 8×8×8 k-mesh, 14×14×14 k-mesh for the density of states): 18 s on 4 vCPUs (AMD EPYC)."]}}